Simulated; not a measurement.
{"series": "The resistance of grain boundaries in Ru (hcp): twist on (0001)", "what_changes": "the twist angle. A member keeps its usual name, which may be another description of the same boundary.", "about": "These values are gathered from the members' own records, and the series may have further members that aren't given here. A pair of members is compared in the methods that have both. The methods disagree on it if two put it in opposite orders, each by more than any stated margin, and it's otherwise too close to tell if one is within that margin. Signs are counted likewise. A percentage is null where the mean size is within the margin. Agreement between methods doesn't show that they're right.", "quantities": [{"quantity": "the specific resistance at 300 K, in fΩ m²", "methods_and_checks": ["Landauer transmission from plane-wave DFT, in r²SCAN, PBEsol and LAK (the meta-GGA of Lebeda, Aschebrock and Kümmel), across one flat, ordered boundary that r²SCAN relaxed from potentials' proposals. The resistance leaves out the perfect crystals' ballistic one. This method missed its lab check. As a share of what measured polycrystals show for each boundary crossed, which is itself uncertain by up to twofold, the median resistance of clean coincidence boundaries was about 90% in Al, 20% in Cu and 20% in Ni. Against less certain measurements it was about 50% in Au and 80% in Mo. Aluminium's coherent twin resisted 9 times as much as in its one measurement, in each of two programs. Earlier studies by this method missed too, as real boundaries in bulk metals resisted more than the calculated ones."], "members": [{"member": "Σ7 (0001) twist boundary, at 21.8°", "r²SCAN": 0.627, "PBEsol": 0.626, "LAK": 0.633}, {"member": "Σ13 (0001) twist boundary, at 27.8°", "r²SCAN": 0.611, "PBEsol": 0.611, "LAK": 0.615}], "agreement": {"margin": 0.02, "all methods": {"on_each_member's_sign": {"agree": 2, "disagree": 0}, "on_each_pair's_order": {"agree": 0, "disagree": 0, "too_close_to_tell": 1}}, "PBEsol against r²SCAN": {"on_each_member's_sign": {"agree": 2, "disagree": 0}, "on_each_pair's_order": {"agree": 0, "disagree": 0, "too_close_to_tell": 1}, "mean_difference": -0.0005, "mean_absolute_difference_as_percent_of_the_mean_size": 0.1, "mean_absolute_difference_in_changes_between_members_as_percent_of_their_mean_size": null}, "LAK against r²SCAN": {"on_each_member's_sign": {"agree": 2, "disagree": 0}, "on_each_pair's_order": {"agree": 0, "disagree": 0, "too_close_to_tell": 1}, "mean_difference": 0.005, "mean_absolute_difference_as_percent_of_the_mean_size": 0.8, "mean_absolute_difference_in_changes_between_members_as_percent_of_their_mean_size": null}}}]}